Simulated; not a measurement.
{"formula": "Sr3Rh4Bi4", "space_group": "I-43m", "property": "magnetic moments under pressure", "method": {"name": "r²SCAN+rVV10, from cells of slightly less and more volume with the shape and atoms relaxed, at 0 K", "program": "dft", "known_error": "In our tests of r²SCAN on three strongly magnetic metals, the net moment's fall with pressure was within 12% of the measured one in two of them, but three times too small in YFe₂, and in 29 crystals whose d ln m/d ln V was 1 or more, another meta-GGA found no magnetic order in half, and typically differed by a factor of two in the rest."}, "notes": ["The values leave out spin–orbit coupling.", "The remaining notes are on the crystal's structure and ground state.", "The magnetic orders were compared without spin–orbit coupling, which is strong on Rh, and can change which is lowest.", "r²SCAN+rVV10 can give a metal moments that are too large, or that the real one lacks, and can choose the wrong order."], "values": {"log_moment_slope_with_log_volume": 0.3, "hydrostatic_bulk_modulus_GPa": 80.1}, "structure": {"cell": {"a": 8.274}, "sites": [["Sr", "6b", 0, 0.5, 0.5], ["Rh", "8c", 0.1262, 0.1262, 0.1262], ["Bi", "8c", 0.3089, 0.3089, 0.3089]], "relaxed_in": "r²SCAN+rVV10", "starting_structure": "a calculated one from the Alexandria database"}, "ground_state": {"method": "r²SCAN+rVV10", "program": "dft", "energy_above_hull_meV_per_atom": 99, "magnetic_order": "ferromagnetic"}, "notes_on_the_results": {"notes": ["With 2% less and more volume (steps of 0.02 in ln V), and the shape and atoms relaxed, in the same magnetic order, the pressure changes by +1.68 and −1.52 GPa, which is a bulk modulus of 80.1 GPa.", "The integral of the spin density's size, which is 0.21 μB per atom, changes by −0.60% when squeezed and by +0.60% when stretched, so d ln m/d ln V is 0.30. The net moment changes by −0.003 and +0.003 μB per formula unit.", "The remaining notes are on the crystal's structure and ground state.", "Spin–orbit coupling takes the ground state's density of states at the Fermi level from 0.42 to 0.57 per eV per atom."]}, "run_times": {"this_property": ["r²SCAN+rVV10 relaxation in a fixed cell, 3 runs (11 atoms, 7×7×7 k-mesh, spin-polarised, 3 steps): 26 to 53 s each on 16 vCPUs (Intel Xeon), summing to 1.9 min."]}}